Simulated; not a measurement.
{"formula": "HfCo", "space_group": "Pm-3m", "property": "relaxed structure and ground state", "method": {"name": "vdW-DF-cx", "program": "VASP 6.6.1", "in_general": "The crystal is relaxed with density functional theory in VASP, a plane-wave PAW code, using vdW-DF-cx, a nonlocal van der Waals functional, with spin. DFT starts from a learned potential's guess (PET-MAD or PET-OMat) where that lies near the starting structure, and from the starting structure too where the guess goes far. A few collinear magnetic orders are tried wherever a moment survives, and the relaxation keeps the starting symmetry unless such an order lowers it. All this is at 0 K, for perfectly ordered crystals, without zero-point energy, spin–orbit coupling or a Hubbard U. VASP gives the energies, forces and stresses, and our own optimiser moves the atoms and the cell, with the stress corrected for the finite cutoff.", "caveats": ["This functional's exchange is a GGA's, which makes a magnetic insulator's gap far too narrow, or closes it. In our test rev-vdW-DF2 gave NiCl₂ 1.0 eV, where HSE06 gave 4.2."]}, "notes": ["This functional's exchange is a GGA's, which makes a magnetic insulator's gap far too narrow, or closes it. In our test rev-vdW-DF2 gave NiCl₂ 1.0 eV, where HSE06 gave 4.2."], "caution": "Some of these results are doubtful; see the notes after them.", "structure": {"cell": {"a": 3.112}, "sites": [["Hf", "1a", 0, 0, 0], ["Co", "1b", 0.5, 0.5, 0.5]], "relaxed_in": "vdW-DF-cx", "starting_structure": "a measured one from the Crystallography Open Database", "before_relaxation": {"space_group": "Pm-3m", "cell": {"a": 3.164}, "sites": [["Hf", "1a", 0, 0, 0], ["Co", "1b", 0.5, 0.5, 0.5]]}}, "values": {"volume_Å3_per_atom": 15.07, "density_g_per_cm3": 13.08, "formation_energy_eV_per_atom": -0.397, "band_gap_eV": 0.0, "magnetic_order": "ferromagnetic", "net_spin_moment_μB_per_formula_unit": 0.28, "largest_atomic_spin_moment_μB": 0.33}, "measured": ["Measured at an unlisted temperature: a = 3.164 Å (Journal of the Less-Common Metals 64, 277, 1979; COD 1525530). The relaxed volume is 4.8% smaller."], "notes_on_the_results": {"notes": ["Relaxed HfCo: space group Pm-3m, 2 atoms in the primitive cell, 15.07 Å³ per atom, 13.08 g/cm³", "Neighbours: Hf has 8 Co at 2.70 Å and 6 Hf at 3.11 Å. Co has 8 Hf at 2.70 Å and 6 Co at 3.11 Å.", "Formation energy: −0.397 eV per atom, from hcp Hf (space group P6_3/mmc) and ferromagnetic hcp Co (space group P6_3/mmc).", "Magnetism: undecided, since the lowest states are too close to rank with confidence. The results here are for one of them, which is ferromagnetic, with a net moment of 0.28 μB per formula unit (μ₀M = 0.109 T). The moments within atomic spheres, whose radii are about 0.4 of each atom's shortest bond and so grow with it, are Co 0.33 μB. DFT often gives a metal weak moments that the real one lacks, so these may not be real.", "This is the lowest state found from six collinear starts. On the structure relaxed from parallel spins, rougher runs with fewer k-points give the states these energies in meV per Co, by the share of Co–Co pairs that are opposed: 1/3 at 3.11 Å, −2.8; parallel, −2.4; all at 3.11 Å, −1.0; no moments, 0. With each relaxed and with the full k-points, the best other state lies 1.3 meV per Co higher.", "Band gap (vdW-DF-cx): none, so it is a metal. The density of states at the Fermi level, averaged over about 0.1 eV, is 1.14 per eV per atom. Its spin polarisation is 15%, in favour of the minority spin."]}, "run_times": {"this_calculation": ["VASP, vdW-DF-cx single point, 10 runs (light settings): from 14 s (2 atoms, 1,458 k-points) to 4.8 min (4 atoms, 686 k-points, spin-polarised) on 16 vCPUs, summing to 15 min.", "The learned potential PET-OMat, finite-difference Hessian to precondition DFT's relaxation, 8 runs: from 7 s to 12 s (both of those: 2 atoms) on 4 vCPUs (AMD EPYC), summing to 67 s.", "VASP, vdW-DF-cx relaxation, 8 runs: from 59 s (2 atoms, 3,456 k-points, 3 steps) to 10 min (4 atoms, 1,728 k-points, spin-polarised, 4 steps) on 16 vCPUs, summing to 32 min.", "VASP, vdW-DF-cx single point with band energies (2 atoms, 3,456 k-points, bands at 140 k-points, spin-polarised): 61 s on 16 vCPUs (AMD EPYC).", "Together these used 13 vCPU-hours."]}}